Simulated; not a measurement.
{"film": "amorphous InGaZnO₄ (cooled at 3 K/ps)", "defect": "one Cl in place of an O", "series": "Cl atoms in place of O in amorphous InGaZnO₄ (cooled at 3 K/ps), from site to site", "method": "Plane-wave PAW DFT in our DFT code, at the one k-point (¼, ¼, ¼) and at the film's own fixed lattice. r²SCAN found the structures, with the middle of a smooth cutoff at 330 eV in the searches and then at 540 eV. HSE06, DD-PBE0 and HISS are single points at those structures, at 510 eV. DD-PBE0 has 1/ε∞ = 0.275 of exact exchange, by the film's calculated ε∞, and HISS is a double range-separated hybrid. An even number of electrons was relaxed without spin, and then tested for a lower magnetic state in r²SCAN, but not in the hybrids. \"HSE06, relaxed\" is no single point, but has each structure converged again in HSE06. At each charge DFT relaxed starting structures about the site. Where a first round of those gave a form of the wanted sort, with an even number of electrons, a learned potential proposed more. The lowest form of that sort was taken, which needn't be the lowest in the cell. Where hops were searched, it then settled, step by step, into any lower minimum that it reaches with its charge kept, either over less than 0.2 eV or, if that minimum is no hop away, by a way no higher than its lowest hop. The film wasn't annealed about it. At +1 it's the ion Cl⁻ at the chosen O's site, or within 2.5 Å of it. At −1, r²SCAN searched for a form that traps two further electrons on metals, of which one lies within 4.2 Å of that site or of the ion. Where there is none, or the level (+1/−1) lies over the conduction edge, it's a shallow donor as far as this search shows, and any such trap is at most metastable. Its starts had the ion at or beside its site, so that form and level are for an ion that has had no time to diffuse away. Parting into a neutral vacancy and a distant ion is often lower, and is estimated apart, where both were calculated. That adds the vacancy's formation energy to that of the added ion that is its cell's lowest in r²SCAN, with no interaction or barrier. Charge 0 wasn't searched, since all three traps of one electron that we tested gave it to the band in a larger cell. A formation energy has the Fermi level at the same method's conduction edge, counts Cl from ½Cl₂ and O from ½O₂ at rest, and has Kumagai and Oba's correction for a charge's images. A level (q/q′) is the Fermi level at which those charges' lowest forms tie. Unless they say otherwise, levels are counted from the same method's conduction edge in the perfect cell, with its atoms at rest, so a positive one is in the band. The valence edge is that cell's highest filled level, and a level under it means that the holes would rather be in the band. Two charges' forms may lie at different places, and what is calculated from both then includes the energy of that move. The edges are from a 2×2×2 mesh through Γ. Electrons that spread over more than a quarter of the atoms are the band's, and give no value. Atoms' charges and spins, lengths and harmonic wavenumbers are r²SCAN's, the last with all but the defect's own atoms held. A free energy adds the ideal gases, those atoms' modes and an O₂'s spin states, less the chosen O's three modes for each O of the film that those atoms include or replace, and no other change in the film's vibrations or edges. To see whether the glass itself had relaxed, each of r²SCAN's forms was undone and relaxed, which can miss a gain. A form one hop away wasn't, and may include one. It's the end of a hop that was recorded, and others may end lower. In, Ga and Zn count as bonded to O, F or N within 2.65, 2.35 and 2.5 Å, and to Cl within 0.35 more. Two anions are bonded within 2.1 Å, or 2.3 with Cl. A metal's count of O leaves out an added O₂. Its bond to O is broken or made if it passes that length by 0.15 Å on both sides. Coordinates are in Å from the middle of the defect's anions, or from the O that has most of a lone hole, as are a form's distances to the chosen site and to other forms. The film's change leaves out any atom that is added or taken out, with its bonds.", "film's_making": "The film is modelled by 8 cubic, periodic and stoichiometric cells of 168 atoms, with no surface and no hydrogen of their own. A learned potential cooled each from a melt, at 3 K/ps from 1,900 to 700 K, at no pressure. r²SCAN relaxed the cells to zero pressure, though a cube keeps a shear stress of about 1 GPa, and aged them: it put a vacancy (neutral, and +2) or a proton at each O, or a hydride beside each metal atom, relaxed, undid that and relaxed again, and kept any form that was over 0.04 eV lower with no O–O or metal–metal bond. A wider search can still find lower ones. A sputtered or ALD film isn't made so, and its structure may differ.", "known_errors": "At 30 sites of ten such defects in three compositions, r²SCAN's search was repeated with up to twice the starts and other random shakes. Of their 55 forms, 51 kept their energy within 0.05 eV. The other four differed by 0.3 to 0.5 eV (20 to 35% of r²SCAN's mean gap), two each way, so a search can miss a lower form. The two that fell were among the five traps beside F or Cl, so the level (+1/−1) may well be too high, there by 0.15 eV. In cells four times as large, relaxed again in r²SCAN at the lower cutoff and with no new search, 55 formation energies moved by 0.13 eV, and 39 levels by 0.12 (root mean squares; both about 9% of that gap). Those of charged added O, of two holes and of two trapped electrons moved by up to 0.5. At the same structures, 16 r²SCAN levels differed in VASP by 0.04 eV, and 47 formation energies by 0.08 (root mean squares; 3 and 6% of that gap). At 15 sites this defect's formation energy at +1 was higher there, by 0.13 eV (9%) on average, for a reason that we haven't traced. From each method's conduction edge, 27 two-electron levels of added O, and of N, F or Cl in an O's place, lay on average 0.60 eV higher in r²SCAN than in the RPA with G₀W₀'s edge, and 0.42 higher in HSE06 (20 and 14% of G₀W₀'s gap). DD-PBE0's and HISS's differed from the RPA's by 2 and 4% of it (root mean squares).", "lab_check": "No energy or level of this defect in an amorphous film was compared with a measurement, so those and their trends with composition are unchecked. In crystals, the enthalpies of making ZnCl₂, GaCl₃ and InCl₃ from their metals' oxides and Cl₂, with O₂ given off, were compared with measured ones, at 298 K and with r²SCAN's harmonic modes. HSE06's were 0.06 eV off for each Cl (a root mean square; 25% of these small enthalpies), within our bar of 0.2 eV, r²SCAN's 28%, DD-PBE0's 24% and HISS's 9%. HSE06's changes between metals were off by 12% of the measured changes, within our bar of 50%. None has dispersion, which would lower these open crystals, so errors may cancel there. HSE06's gap of amorphous InGaZnO₄ is 21% under measured ones, and DD-PBE0's and HISS's are 8 to 9% over.", "cell": {"atoms": "In24 Ga24 Zn24 O96", "side_Å": 12.9, "film's_density_g/cm³": 5.88}, "site": "cell 7, site 114 (In3Zn), an O that was chosen at random, apart from its cell's others", "that_O_in_the_perfect_film": {"its_metals_(and_how_many_O_each_has)": "Zn at 1.98 Å (4 O), In at 2.15 Å (7 O), In at 2.17 Å (6 O), In at 2.19 Å (5 O)", "Bader_charge_e": -1.29, "electron's_potential_energy_over_the_mean_at_O_eV": 0.35, "atoms_within_3.5_Å_of_it_xyz": "O 0.00 0.00 0.00; Zn -0.62 -1.87 0.20; In 1.83 -0.41 -1.05; In -0.60 0.74 1.95; In -0.85 1.60 -1.23; O -1.88 1.76 0.64; O 0.72 0.74 -2.47; O 1.33 -2.32 0.23; O -1.40 -1.38 2.06; O 2.51 1.63 -0.26; O 1.30 -0.29 2.74; O 0.91 2.25 1.87; Ga 2.39 1.08 1.60; O -3.10 -0.69 -0.46; O 3.18 -0.58 1.00; Ga 2.08 -1.90 1.91"}, "cell's_gap_eV": {"r²SCAN": 1.55, "HSE06": 2.64, "DD-PBE0": 3.58, "HISS": 3.56, "HSE06, relaxed": 2.7}, "calculated_static_permittivity_in_the_correction": 12.8, "charges": [{"charge": "+1", "starting_structures": "24", "it_is": "a chloride ion", "its_anions": [{"atom": "Cl", "its_metals_(and_how_many_O_each_has)": "In at 2.54 Å (6 O), Zn at 2.55 Å (4 O), In at 2.56 Å (4 O), In at 2.72 Å (5 O)", "Bader_charge_e": -0.63}], "from_the_chosen_site_Å": 0.71, "film's_change": {"furthest_move": "Zn by 0.77 Å", "move_over_0.5_Å": "2 Zn and 1 In", "bonds_broken": "1 In–O and 1 Zn–O", "bonds_made": "1 In–O and 2 Zn–O"}, "atoms_within_3.5_Å_xyz": "Cl 0.00 0.00 0.00; In 2.44 -0.23 -0.64; Zn -0.13 -2.33 1.03; In -0.76 2.33 -0.75; In -0.15 0.99 2.53; O 1.53 1.14 -2.03; O -1.43 2.06 1.26; O 1.82 -2.08 0.70; O -2.88 -0.47 0.05; O -0.89 -1.18 2.58; O -1.22 -2.87 -0.46; Ga -2.62 -1.92 -1.09; Zn -2.73 -0.96 1.87; O 3.01 1.73 0.21; O -2.15 1.65 -2.19", "its_own_atoms'_wavenumbers_cm⁻¹": [287, 264, 145], "formation_energy_eV": {"r²SCAN": 1.79, "HSE06": 2.05, "DD-PBE0": 2.44, "HISS": 2.49, "HSE06, relaxed": 2.09}, "of_which_the_images'_correction_in_r²SCAN_eV": 0.11, "to_add_for_a_free_energy_eV": {"against": "1 bar of Cl₂ and 0.2 bar of O₂"}}, {"charge": "−1", "starting_structures": "53, of which 40 shared their charge with a band, or had no bond to hold it", "it_is": "a chloride ion, with two electrons trapped near it", "its_anions": [{"atom": "Cl", "its_metals_(and_how_many_O_each_has)": "In at 2.50 Å (6 O), Zn at 2.55 Å (4 O), In at 2.60 Å (4 O), In at 2.77 Å (5 O)", "Bader_charge_e": -0.63}], "trapped_electrons": {"of_the_highest_filled_level": "Zn with 3 O has 20% (and gains 0.46 e), Ga with 3 O has 19% (and gains 0.64 e)", "closest_of_those_metals": "Zn–Ga at 2.49 Å, against 3.13 in the perfect film"}, "from_the_chosen_site_Å": 0.74, "film's_change": {"furthest_move": "O by 2.95 Å", "move_over_0.5_Å": "4 O, 2 Ga, 6 Zn and 1 In", "bonds_broken": "1 In–O, 3 Ga–O and 7 Zn–O", "bonds_made": "3 In–O, 2 Ga–O and 6 Zn–O"}, "atoms_within_3.5_Å_xyz": "Cl 0.00 0.00 0.00; In 2.40 -0.11 -0.71; Zn -0.13 -2.34 1.02; In -0.65 2.41 -0.74; In -0.15 1.06 2.55; O 1.41 1.29 -2.06; O -1.43 2.08 1.24; O 1.84 -2.05 0.73; O -2.87 -0.50 -0.08; O -0.88 -1.09 2.57; O -1.40 -2.89 -0.30; Zn -2.69 -0.95 1.75; O -2.05 1.73 -2.16; O 3.01 1.75 0.26", "its_own_atoms'_wavenumbers_cm⁻¹": [286, 264, 136], "trapped_electrons'_Kohn–Sham_level_from_the_conduction_edge_eV": {"r²SCAN": -0.54, "HSE06": -1.16, "DD-PBE0": -2.0, "HISS": -1.69, "HSE06, relaxed": -1.23}, "formation_energy_eV": {"r²SCAN": 4.03, "HSE06": 3.99, "DD-PBE0": 3.61, "HISS": 3.86, "HSE06, relaxed": 3.94}, "of_which_the_images'_correction_in_r²SCAN_eV": 0.01, "to_add_for_a_free_energy_eV": {"against": "1 bar of Cl₂ and 0.2 bar of O₂"}}], "between_the_charges'_forms_in_r²SCAN_Å": {"+1 and −1": 0.1}, "levels_from_the_conduction_edge_eV": {"(+1/−1)": {"r²SCAN": 1.12, "HSE06": 0.97, "DD-PBE0": 0.58, "HISS": 0.69, "HSE06, relaxed": 0.93}}, "stablest_of_these_charges_at_the_conduction_edge,_before_any_hop": {"r²SCAN": "+1", "HSE06": "+1", "DD-PBE0": "+1", "HISS": "+1", "HSE06, relaxed": "+1"}, "those_methods_agree_on_it": true, "formation_energy_of_this_site's_bare_vacancy,_before_any_settling_elsewhere,_by_charge_eV": {"+2": {"r²SCAN": 3.08, "HSE06": 3.32, "DD-PBE0": 4.18, "HISS": 4.46, "HSE06, relaxed": 3.39}, "0": {"r²SCAN": 4.15, "HSE06": 3.91, "DD-PBE0": 4.0, "HISS": 4.39, "HSE06, relaxed": 3.89}}, "energy_of_filling_it_from_½Cl₂,_with_electrons_at_the_conduction_edge_eV": {"from charge 0 to +1": {"r²SCAN": -2.36, "HSE06": -1.86, "DD-PBE0": -1.56, "HISS": -1.9, "HSE06, relaxed": -1.8}, "from charge +2 to +1": {"r²SCAN": -1.29, "HSE06": -1.26, "DD-PBE0": -1.74, "HISS": -1.96, "HSE06, relaxed": -1.29}}, "if_it_parts_into_that_vacancy_and_a_distant_ion": {"added_ions_compared_in_this_cell": 1, "formation_energy_of_the_lowest_at_−1_eV": {"r²SCAN": -0.93, "HSE06": -0.78, "DD-PBE0": -1.23, "HISS": -1.32, "HSE06, relaxed": -0.79}, "its_sum_with_the_neutral_vacancy's_eV": {"r²SCAN": 3.23, "HSE06": 3.13, "DD-PBE0": 2.77, "HISS": 3.07, "HSE06, relaxed": 3.1}, "that_sum_over_the_searched_form_at_−1_eV": {"r²SCAN": -0.8, "HSE06": -0.86, "DD-PBE0": -0.84, "HISS": -0.79, "HSE06, relaxed": -0.84}, "level_(+1/−1)_with_that_sum,_from_the_conduction_edge_eV": {"r²SCAN": 0.72, "HSE06": 0.54, "DD-PBE0": 0.17, "HISS": 0.29, "HSE06, relaxed": 0.5}, "note": "The bare vacancy is shallow in r²SCAN, so the band may take its electrons."}, "notes": ["At charge −1, in r²SCAN, the highest filled level lies within 0.55 eV of the conduction edge, so in a larger cell the band may take its electrons.", "At charge −1, the film doesn't go back once the defect is undone, but in r²SCAN stays 1.55 eV over where it began.", "In r²SCAN, HSE06, DD-PBE0, HISS and relaxed HSE06 it's a shallow donor here, unless the ion can leave its site behind, and this form at −1 is at most metastable."], "note_on_the_runs": "A run of rough relaxations has up to four, with the time of all and the steps of the longest.", "run_times": ["rough r²SCAN relaxations of a search, in our DFT code, 31 runs (168 atoms): 91 to 2,472 s each on 4 vCPUs (AMD EPYC, Intel Xeon).", "relaxations with a learned potential, and not DFT (168 atoms): 6 s on one shared H100.", "r²SCAN relaxation and single point, in our DFT code, 4 runs (168 atoms): 175 to 325 s each on 8 vCPUs (AMD EPYC, Intel Xeon).", "single points in HSE06, DD-PBE0, HISS, with the search for lower states, in our DFT code, 2 runs (168 atoms): 47 to 65 s each on one H100.", "HSE06 relaxation and single point, in our DFT code, 2 runs (168 atoms): 24 to 49 s each on one H100.", "r²SCAN force constants by finite differences, in our DFT code, 3 runs (168 atoms): 211 to 389 s each on 8 vCPUs (AMD EPYC, Intel Xeon).", "the molecule Cl₂ in each method, with its modes, in our DFT code (2 atoms): 314 s on 8 vCPUs (Intel Xeon).", "the molecule O₂ in each method, in our DFT code (2 atoms): 256 s on 8 vCPUs (AMD EPYC).", "rough r²SCAN relaxations of a search, in our DFT code (168 atoms): 84 s on 8 vCPUs (AMD EPYC).", "single points in HSE06, DD-PBE0, HISS, with the search for lower states, in our DFT code (168 atoms): 48 s on one H200.", "HSE06 relaxation and single point, in our DFT code (168 atoms): 33 s on one H200.", "single points in r²SCAN, HSE06, DD-PBE0, HISS, with the search for lower states, in our DFT code (168 atoms): 124 s on one H200.", "single points in HSE06, with the search for lower states, in our DFT code (168 atoms): 36 s on one H200."]}